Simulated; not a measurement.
{"formula": "MnAlTeO6", "space_group": "C2/c", "property": "surface energy and band edges", "of": {"face": "(0 0 1)", "termination": "half a plane of Mn, with 3 O at 1.16 Å beneath it as cut"}, "method": {"name": "r²SCAN+U (U = 1.7 eV on Mn) on a slab", "program": "dft"}, "notes": ["The cut leaves half of one plane on each side, and a face that ends in a whole plane can have very different values.", "The cut breaks 14.2 Mn–O (1.97 to 2.25 Å) bonds per nm², for the two new faces together.", "In the slab, the orbitals that have a U started from the crystal's own filling. The free atoms were slightly shaken. The outer ions' other fillings weren't searched, and one may lie lower.", "The slab is bare and stoichiometric. A learned potential (PET-OMat) chose its cut and starting positions, from which r²SCAN+U relaxed it.", "The values leave out spin–orbit coupling.", "The remaining notes are on the crystal's structure and ground state.", "In our tests on oxides, the gap in r²SCAN with a U missed measured ones by 0.5 eV on average, and was about as often too wide as too narrow.", "r²SCAN+U can choose the wrong magnetic order, or give one to a crystal that really has none.", "With a U, an order of the d orbitals can distort a crystal far more than it really does."], "caution": "Some of these results are doubtful; see the notes after them.", "structure": {"cell": {"a": 4.894, "b": 8.628, "c": 8.784, "beta": 91}, "sites": [["Mn", "4a", 0, 0, 0], ["Al", "4e", 0, 0.3187, 0.25], ["Te", "4e", 0, 0.6523, 0.25], ["O", "8f", 0.1567, 0.4852, 0.3679], ["O", "8f", 0.1704, 0.1581, 0.3714], ["O", "8f", 0.1854, 0.1921, 0.8629]], "relaxed_in": "r²SCAN+U (U = 1.7 eV on Mn)", "starting_structure": "a calculated one from the Alexandria database", "slab": {"atoms": 72, "thickness_A": 17.6, "surface_cell": {"a": 4.89, "b": 8.63, "gamma": 90.0}}}, "values": {"surface_energy_J_per_m2": null, "ionisation_energy_eV": null, "electron_affinity_eV": null}, "ground_state": {"method": "r²SCAN+U", "program": "dft", "energy_above_hull_meV_per_atom": 81, "magnetic_order": "ferromagnetic"}, "notes_on_the_results": {"notes": ["The slab, or the cell that it's set against, may not have kept the crystal's state of spins and orbitals. So its figures are unreliable, and none is given as a value.", "The remaining notes are on the crystal's structure and ground state.", "The crystal's relaxation began in space group P-31c with 18 atoms in the primitive cell, and didn't keep that symmetry."], "on_the_method": {"known_error": "None applies, since it gives no value."}}, "run_times": {"this_property": ["The learned potential PET-OMat, first guess at the structure, which DFT may not use (36 atoms): 12 s on 4 vCPUs (AMD EPYC).", "The learned potential PET-OMat, screening and relaxations of candidate slabs, 6 runs: from 9 s (at most 96 atoms) to 11 min (at most 200 atoms, 11 faces) on 16 vCPUs, summing to 23 min.", "r²SCAN+U relaxation in a fixed cell, 7 runs (spin-polarised): from 2.5 min (72 atoms, 15 k-points, cell with vacuum, 9 steps) to 15 min (108 atoms, 10 k-points, cell with vacuum, 7 steps) on 16 vCPUs, summing to 39 min.", "r²SCAN+U single point, 8 runs (spin-polarised): from 17 s (36 atoms, 96 k-points) to 9.5 min (108 atoms, 24 k-points, cell with vacuum) on 16 vCPUs, summing to 18 min.", "r²SCAN+U single point with band energies, 2 runs (spin-polarised): 5 s (18 atoms, 108 k-points, bands at 1 k-point) and 4.3 min (108 atoms, 24 k-points, bands at 29 k-points, cell with vacuum) on 16 vCPUs (AMD EPYC).", "r²SCAN+U single point with band energies (18 atoms, 48 k-points, bands at 1 k-point, spin-polarised): 26 s on 4 vCPUs (Intel Xeon).", "HSE06 single point with band energies (18 atoms, 48 k-points, bands at 2 k-points, spin-polarised): 68 s on 16 vCPUs (Intel Xeon).", "HSE06 single point, unfinished (72 atoms, 8 k-points, spin-polarised, cell with vacuum): 20 h on 16 vCPUs (AMD EPYC).", "Together these used 343 vCPU-hours.", "These runs were for 3 cuts of its faces together."]}}